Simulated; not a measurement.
{"formula": "Ta2Se3", "space_group": "C2/m", "property": "electric field gradients and quadrupole couplings", "method": {"name": "r²SCAN+rVV10", "program": "dft", "known_error": "In our tests on 74 crystals, 83 quadrupole couplings of various elements lay typically 10% from the measured ones, and within 25% four times in five, though small ones can be far off."}, "notes": ["The gradients are for atoms at rest. Vzz is the tensor's principal value of largest size. A coupling is the size of eQVzz/h, for the isotope's tabulated quadrupole moment Q (Stone, IAEA, INDC(NDS)-0833, 2021). A site's number counts its element's sites in the structure's order.", "Spin–orbit coupling is left out, which can move the gradients at and beside Ta. In our tests it moved some heavy elements' by next to nothing, and Bi's in Bi₂Se₃ by over half."], "caution": "Some of these results are doubtful; see the notes after them.", "values": {"sites": {"Ta1": {"Vzz_1e21_V_per_m2": -19.7, "asymmetry": 0.79, "Vzz_axis": "towards a neighbouring Ta", "isotope": "181Ta", "quadrupole_coupling_size_MHz": 1513, "highest_NQR_line_MHz": 303}, "Ta2": {"Vzz_1e21_V_per_m2": -22.8, "asymmetry": 0.54, "Vzz_axis": "at 51° to its shortest bond (to Se)", "isotope": "181Ta", "quadrupole_coupling_size_MHz": 1750, "highest_NQR_line_MHz": 363}, "Se1": {"Vzz_1e21_V_per_m2": 7.15, "asymmetry": 0.13}, "Se2": {"Vzz_1e21_V_per_m2": -2.61, "asymmetry": 0.35}, "Se3": {"Vzz_1e21_V_per_m2": -10.0, "asymmetry": 0.57}}}, "structure": {"cell": {"a": 13.468, "b": 3.329, "c": 11.851, "beta": 123.22}, "sites": [["Ta", "4i", 0.086, 0, 0.1411], ["Ta", "4i", 0.2543, 0, 0.6066], ["Se", "4i", 0.0799, 0, 0.3533], ["Se", "4i", 0.3171, 0, 0.2886], ["Se", "4i", 0.3964, 0, 0.0271]], "relaxed_in": "r²SCAN+rVV10", "starting_structure": "a calculated one from the Alexandria database"}, "ground_state": {"method": "r²SCAN+rVV10", "program": "dft", "energy_above_hull_meV_per_atom": 18, "magnetic_order": "none"}, "notes_on_the_results": {"notes": ["By Löwdin's projections, Ta1's d orbitals hold 3.99 electrons, and dxy + dx²−y² − (dxz + dyz)/2 − dz² is −0.16, with z along the axis of Vzz; Ta2's d orbitals hold 4.04 electrons, and dxy + dx²−y² − (dxz + dyz)/2 − dz² is −0.18, with z along the axis of Vzz. These counts move charge from anions to cations, so they compare only between sites with like neighbours, and to about 0.03 electron. A positive imbalance makes Vzz more positive, but uneven p orbitals, which aren't counted, often outweigh it.", "At Se1, Se2 and Se3, a coarser mesh of k-points may change the gradient by up to a quarter, or by 0.04 × 10²¹ V/m² where it is small.", "The remaining notes are on the crystal's structure and ground state.", "Another structure of this formula, one built by analogy with a form of Nb₂Te₃, in space group C2/m too but with its atoms arranged differently, lies 16 meV per atom below the crystal.", "Another structure of this formula, one from the Materials Project in space group P2_1/m, lies 11 meV per atom below the crystal."]}, "run_times": {"this_property": ["r²SCAN+rVV10 single point with electric field gradients, 2 runs (10 atoms): 25 s (960 k-points) and 39 s (2,100 k-points) on 16 vCPUs (AMD EPYC).", "r²SCAN+rVV10 single point (10 atoms, 432 k-points): 21 s on 16 vCPUs (AMD EPYC).", "Together these used 23 vCPU-minutes."]}}